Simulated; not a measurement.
{"formula": "Au", "space_group": "Fm-3m", "property": "sound speeds, the Debye temperature, and rough estimates of the thermal conductivity", "method": {"name": "Christoffel's equation for sound, starting from the crystal as relaxed in BEEF-vdW", "program": "VASP 6.6.1", "run_in": "BEEF-vdW", "by_quantity": ["Debye temperature, longitudinal speed of sound, transverse speed of sound: BEEF-vdW, from the elastic constants"], "in_general": "The elastic constants, from strained cells in the ground state's own method, give the speeds and the Debye temperature. Cahill's model gives the conductivity of a glass, and Slack's formula a rough one for the crystal, with no scattering calculated and the anharmonicity guessed from Poisson's ratio. In our test on 51 measured crystals, with r²SCAN's elastic constants, Slack's was typically off by a factor of 2.6, either way. The ground state's own program gives the stresses. Our own scripts fit the elastic constants to them, and apply the published formulas."}, "values": {"longitudinal_sound_speed_of_a_polycrystal_in_km/s": 2.8, "shear_sound_speed_of_a_polycrystal_in_km/s": 1.0, "Debye_mean_of_the_sound_speeds_in_km/s": 1.12, "highest_sound_speed_in_any_direction_in_km/s": 2.9, "lowest_sound_speed_in_any_direction_in_km/s": 0.76, "acoustic_impedance_of_a_polycrystal_in_MRayl": 49.1, "Debye_temperature_from_the_elastic_constants_in_K": 126, "least_lattice_thermal_conductivity_at_300_K_by_Cahill's_model_in_W/(m_K)": 0.37, "lattice_thermal_conductivity_at_300_K_by_Slack's_formula_in_W/(m_K)": null}, "structure": {"cell": {"a": 4.211}, "sites": [["Au", "4a", 0, 0, 0]], "relaxed_in": "BEEF-vdW", "starting_structure": "a measured one from the Crystallography Open Database"}, "notes_on_the_results": {"notes": ["Sound, from the elastic constants by VASP's BEEF-vdW: in a polycrystal 2.80 km/s lengthwise and 1.00 in shear, from a bulk modulus of 114 GPa, a shear modulus of 17.4 GPa and a density of 17.52 g/cm³. Its acoustic impedance is 49.1 MRayl.", "The three waves' speeds in km/s are 2.70, 1.20 and 1.20 along a. Over all directions they range from 0.76 to 2.90.", "Debye temperature: 126 K, from a mean speed of 1.12 km/s, which is over the single crystal's directions and weights the slowest waves most.", "Cahill's model gives 0.37 W/(m K) at 300 K for the conductivity that its lattice would have as a glass, which is roughly the least that it could have.", "In BEEF-vdW it is a metal, whose electrons carry and scatter heat, so Slack's estimate is left out."]}, "run_times": {"this_calculation": ["The learned potential PET-OMat, finite-difference Hessian to precondition DFT's relaxation, 2 runs (1 atom): 1 s each on 4 vCPUs (AMD EPYC).", "VASP, BEEF-vdW relaxation in a fixed cell for the elastic constants, 2 runs (1 atom, 27×27×27 k-mesh, 1 step): 79 to 81 s each on 16 vCPUs (Intel Xeon).", "Together these used 43 vCPU-minutes."]}}